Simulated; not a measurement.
{"formula": "C6H9F6NdO9", "space_group": "P-1", "property": "refractive index and optical absorption", "method": {"name": "r²SCAN+rVV10 by independent particles, moved to HSE06's gap, without excitons, local fields, phonons or spin–orbit coupling", "program": "our DFT code", "known_error": "We have no test with 4f electrons held in the core, and in our tests on 54 other crystals with direct gaps over 1.2 eV, it missed the refractive index measured below the gap by 3% on average."}, "notes": ["The onsets share the error of HSE06's gap. In our tests on 19 crystals other than halides to which it gave over 6 eV, HSE06 missed the measured gap, mostly an edge of absorption, by 0.65 eV on average, and was usually too narrow.", "Coordinates of k are in the reciprocal axes of the conventional cell.", "The remaining notes are on the crystal's structure and ground state.", "Nd is calculated as trivalent, with its 4f electrons held in the core, so their moment and levels are left out. Its PAW file is pslibrary's, regenerated with an added f projector that was set by agreement with VASP.", "The gap in r²SCAN+rVV10 is usually too narrow, but the 4f levels that are left out, above all Pr's and Tb's, can really lie inside a wide gap, and make the real one narrower still."], "values": {"refractive_index_at_long_wavelengths": 1.52, "electronic_permittivity": 2.32, "refractive_index_at_589_nm": 1.53, "refractive_index_at_589_nm_by_polarisation": {"at 38° from a": 1.48, "at 39° from c": 1.51, "at 15° from b": 1.6}, "birefringence_at_long_wavelengths": 0.115, "birefringence_at_589_nm": 0.122, "abbe_number": 65, "onset_of_direct_absorption_at_1_per_μm_eV": 6.6, "onset_above_band_gap_eV": 0.19, "onset_of_direct_absorption_at_10_per_μm_eV": 7.27, "direct_absorption_at_589_nm_per_μm": 0, "efficiency_of_an_ideal_solar_cell_0.5_μm_thick_by_direct_absorption_percent": 0.0}, "structure": {"cell": {"a": 8.286, "b": 9.267, "c": 9.291, "alpha": 66.4, "beta": 79.78, "gamma": 77.2}, "sites": [["Nd", "2i", 0.0251, 0.2421, 0.4548], ["H", "2i", 0.0648, 0.5119, 0.1396], ["H", "2i", 0.12, 0.5026, 0.8479], ["H", "2i", 0.2067, 0.1788, 0.7401], ["H", "2i", 0.0867, 0.3384, 0.7297], ["H", "2i", 0.2675, 0.382, 0.0553], ["H", "2i", 0.3125, 0.5542, 0.9606], ["H", "2i", 0.377, 0.9162, 0.1346], ["H", "2i", 0.4398, 0.5442, 0.666], ["H", "2i", 0.4409, 0.1626, 0.3631], ["C", "2i", 0.175, 0.0657, 0.2248], ["C", "2i", 0.2677, 0.0065, 0.0949], ["C", "2i", 0.287, 0.5073, 0.3883], ["C", "2i", 0.288, 0.887, 0.64], ["C", "2i", 0.4487, 0.8456, 0.7186], ["C", "2i", 0.4573, 0.5563, 0.3125], ["O", "2i", 0.0358, 0.5018, 0.7849], ["O", "2i", 0.1086, 0.2485, 0.6943], ["O", "2i", 0.0962, 0.9718, 0.3381], ["O", "2i", 0.1857, 0.2027, 0.2131], ["O", "2i", 0.193, 0.586, 0.4613], ["O", "2i", 0.2113, 0.7765, 0.6638], ["O", "2i", 0.2234, 0.4926, 0.9937], ["O", "2i", 0.2556, 0.0315, 0.5534], ["O", "2i", 0.258, 0.3924, 0.3646], ["F", "2i", 0.1642, 0.9447, 0.0457], ["F", "2i", 0.318, 0.1328, 0.9676], ["F", "2i", 0.4561, 0.7039, 0.846], ["F", "2i", 0.4471, 0.631, 0.1531], ["F", "2i", 0.4532, 0.9608, 0.774], ["F", "2i", 0.4923, 0.6653, 0.362]], "relaxed_in": "r²SCAN+rVV10", "starting_structure": "a measured one from the Crystallography Open Database"}, "ground_state": {"method": "r²SCAN+rVV10", "program": "our DFT code", "energy_above_hull_meV_per_atom": 231, "magnetic_order_without_4f_moments": "none"}, "notes_on_the_results": {"notes": ["Every transition is moved up by 1.34 eV, which makes the least direct gap 6.46 eV, as in HSE06. The band gap in HSE06 is 6.41 eV, and without phonons nothing is absorbed between the two.", "The transition across r²SCAN+rVV10's least direct gap, at a point near k = (0.08, −0.12, 0.02), is weak: its Kane energy 2|p|²/m is 0.03 eV, as a mean over polarisations. The first transition at that point whose mean Kane energy is 1 eV or more lies 1.08 eV higher.", "Some polarisation reaches 1 per μm at 6.47 eV, and at 6.75 eV all of them do, a spread of 0.28 eV. The first polarisation lies at 27° from a and the last at 29° from c, 88° apart.", "Up to 13 eV, the mean ε₂, smoothed by 0.1 eV, has peaks of 2.1 at 7.8 eV and 1.8 at 10.5 eV.", "Local fields would lower the index and the absorption most for light polarised perpendicular to its chains. The 4f electrons of Nd are held in the core, so every transition from or to them is missing, and the real crystal can absorb light below these onsets.", "The remaining notes are on the crystal's structure and ground state.", "Its volume ends 8% smaller than in the measured structure from which it began. The calculation leaves out thermal and zero-point expansion."]}, "run_times": {"this_property": ["Our DFT code, HSE06 single point with band energies (62 atoms, 8 k-points, bands at 6 k-points): 7.8 min on 16 vCPUs (AMD EPYC).", "Our DFT code, r²SCAN+rVV10 single point with independent-particle optics (62 atoms, 36 k-points, 302 bands, k·p interpolation between the k-points): 77 s on 16 vCPUs (AMD EPYC).", "Our DFT code, r²SCAN+rVV10 single point with independent-particle optics (62 atoms, 36 k-points, 1 k-point for the optics, 112 empty bands): 54 s on 16 vCPUs (AMD EPYC).", "Together these used 2.7 vCPU-hours."]}}